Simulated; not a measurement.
{"formula": "LaCrZr2N4", "space_group": "Cmcm", "property": "plasma frequency and Fermi velocity", "method": {"name": "r²SCAN", "program": "The DFT code and BoltzTraP2 26.3.1", "known_error": "In our tests on 28 metals, its plasma frequencies missed the measured ones by 13% in the median and were mostly too high, most of all in the magnets Fe and FeSn, at 1.7 and 2.6 times the measured."}, "notes": ["BoltzTraP2 interpolated the bands from 4365 irreducible k-points. The sums over the Fermi surface are at 300 K, without spin–orbit coupling. The plasma frequency is Drude's, unscreened. All electrons are taken to have one mean free path λ, which isn't calculated. Correlations that make electrons heavier are left out.", "These are the figures of the magnetic order that is given, and can change much with that order.", "The remaining notes are on the crystal's structure and ground state.", "r²SCAN can give a metal moments that are too large, or that the real one lacks, and can choose the wrong order.", "r²SCAN puts the magnetic metals Cr, Fe and Co too low in energy beside many of their compounds, so this crystal's energy above the hull may be too high."], "values": {"plasma_frequency_eV": 1.68, "rms_fermi_velocity_1e5_m_per_s": 2.33, "resistivity_times_mean_free_path_1e-16_ohm_m2": 48.3, "lowest_plasma_frequency_eV": 0.88, "highest_plasma_frequency_eV": 2.43, "resistivity_times_mean_free_path_along_best_axis_1e-16_ohm_m2": 27.6, "resistivity_times_mean_free_path_along_worst_axis_1e-16_ohm_m2": 111}, "structure": {"cell": {"a": 3.302, "b": 11.336, "c": 11.177}, "sites": [["La", "4c", 0, 0.0969, 0.25], ["Cr", "4c", 0, 0.8327, 0.25], ["Zr", "8f", 0, 0.3697, 0.0448], ["N", "4a", 0, 0, 0], ["N", "4c", 0, 0.4268, 0.25], ["N", "8f", 0, 0.2673, 0.615]], "relaxed_in": "r²SCAN", "starting_structure": "a calculated one from the Alexandria database"}, "ground_state": {"method": "r²SCAN", "program": "dft", "energy_above_hull_meV_per_atom": 64, "magnetic_order": "antiferromagnetic"}, "notes_on_the_results": {"notes": ["The plasma frequency is 2.43 eV along a, 1.32 along c and 0.88 along b, with a root mean square of 1.68. On their own k-mesh, these sums have 0.26 states per eV and atom at the Fermi level.", "The resistivity times λ is 27.6 × 10⁻¹⁶ Ω m² along a, 59.3 along c and 111 along b, with a harmonic mean of 48.3."]}, "run_times": {"this_property": ["r²SCAN single point with band energies, 24 runs (32 atoms, 264 k-points, spin-polarised): from 51 s (bands at 44 k-points) to 4.6 min (bands at 320 k-points) on 16 vCPUs (AMD EPYC), summing to 57 min.", "BoltzTraP2, band interpolation and Boltzmann transport, 5 runs (32 atoms, 16 bands): from 3 s (44 irreducible k-points) to 19 s (1,602 irreducible k-points) on 4 vCPUs (AMD EPYC), summing to 36 s.", "BoltzTraP2, band interpolation and Boltzmann transport (32 atoms, 16 bands, 4,365 irreducible k-points): 77 s on 32 vCPUs (AMD EPYC).", "Together these used 16 vCPU-hours."]}}